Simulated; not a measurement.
{"formula": "CaAl2Te4", "space_group": "P4/nbm", "property": "lattice thermal conductivity", "of": {"temperature_K": 300}, "method": {"name": "the phonons' Boltzmann equation with three-phonon, four-phonon and isotope scattering, and wave-like tunnelling between branches, on forces from r²SCAN+rVV10", "program": "The DFT code, phono3py 4.13 and FourPhonon 1.3, with our own scripts for the force constants", "known_error": "In our test of r²SCAN near 300 K on 44 crystals that are bonded in three dimensions, it lay typically 13% above single crystals' measured values and 50% above polycrystals', and one in ten was off by a factor of 2."}, "notes": ["The crystal is taken as perfectly ordered, and any mixing of its elements on one kind of site, as in a solid solution, would usually lower the conductivity, and greatly if their masses differ widely.", "The conductivity is a mean over directions, for the perfect lattice as it is at 0 K, whether or not that survives to this temperature.", "The force constants were fitted to the forces in 72 randomly displaced supercells, with Born charges found by perturbation theory with r²SCAN.", "The strongest bonds set the cubic forces' share, which says little of a loosely held atom.", "The carriers' medians are weighted by the heat that each mode carries, and that of the free path needn't be the product of the other two. These medians follow whichever modes still carry the heat, so more scattering can raise them.", "The carriers' speed along a direction is only its part that way, and the figures that name no direction are of the mean.", "Branches are counted from the lowest at each wavevector.", "The phonons' mesh has 729 wavevectors, and a listed mode's share of the heat is that of all its equivalent wavevectors together. The modes nearest Γ also stand for the longer waves that the mesh misses, so their shares, and those of the lowest frequencies, depend on the mesh.", "Tunnelling between branches is in the conductivity, and is left out of the shares of the heat and of the medians.", "Wavevectors q are in the reciprocal axes of the conventional cell.", "The values leave out spin–orbit coupling.", "The remaining notes are on the crystal's structure and ground state.", "The gap in r²SCAN+rVV10 is typically 20 to 30% too narrow, by our tests.", "With spin–orbit coupling a gap in r²SCAN+rVV10 is usually too narrow, so it needn't be nearer the real one than the gap without."], "values": {"conductivity_W_per_m_K": 1.8, "conductivity_by_axis_W_per_m_K": {"a": 1.3, "b": 1.3, "c": 3.0}, "isotopically_pure_conductivity_W_per_m_K": 1.9, "conductivity_in_100_nm_grains_W_per_m_K": 1.4, "conductivity_by_axis_within_one_100_nm_grain_W_per_m_K": {"a": 0.92, "b": 0.92, "c": 2.2}, "frequency_below_which_heat_is_carried_in_100_nm_grains_cm-1": {"50%": 50, "90%": 309}, "percent_of_heat_by_the_lowest_three_branches_in_100_nm_grains": 49, "lattice_thermal_diffusivity_mm2_per_s": 1.5, "isochoric_heat_capacity_MJ_per_m3_K": 1.25, "heat_carriers": {"median_free_path_nm": 17, "median_speed_km_per_s": 1.9, "median_lifetime_ps": 8.6, "percent_of_heat_capacity_that_carries_half_the_heat": 1.7}, "heat_carriers_along_the_best_direction": {"median_speed_km_per_s": 1.6, "median_lifetime_ps": 7.5, "percent_of_heat_capacity_that_carries_half_the_heat": 1.6}, "heat_carriers_along_the_worst_direction": {"median_speed_km_per_s": 1.4, "median_lifetime_ps": 10, "percent_of_heat_capacity_that_carries_half_the_heat": 0.6}, "frequency_below_which_heat_is_carried_cm-1": {"50%": 39, "90%": 302}, "percent_of_heat_by_frequency_cm-1": {"0 to 50": 62, "50 to 100": 20, "100 to 150": 5, "150 to 200": 0, "200 to 250": 0, "250 to 300": 3, "300 to 350": 9, "over 350": 2}, "percent_of_heat_by_branch": {"1": 16, "2": 23, "3": 22, "4": 3, "5": 3, "6": 1, "7 to 42": 32}, "modes_that_carry_the_most_heat": [{"branch": 3, "at": "q = (0, 0, 1/9)", "equivalent_wavevectors": 2, "frequency_cm-1": 24, "speed_km_per_s": 4.2, "lifetime_ps": 84, "percent_of_heat": 4.8}, {"branch": 2, "at": "q = (1/9, 0, 0)", "equivalent_wavevectors": 4, "frequency_cm-1": 10, "speed_km_per_s": 2.1, "lifetime_ps": 170, "percent_of_heat": 3.8}, {"branch": 3, "at": "q = (1/9, 0, 1/9)", "equivalent_wavevectors": 8, "frequency_cm-1": 27, "speed_km_per_s": 3.8, "lifetime_ps": 19, "percent_of_heat": 2.8}, {"branch": 3, "at": "q = (1/9, 0, 0)", "equivalent_wavevectors": 4, "frequency_cm-1": 14, "speed_km_per_s": 2.9, "lifetime_ps": 47, "percent_of_heat": 2.1}, {"branch": 2, "at": "q = (1/9, 0, 1/9)", "equivalent_wavevectors": 8, "frequency_cm-1": 15, "speed_km_per_s": 2.1, "lifetime_ps": 46, "percent_of_heat": 2.0}, {"branch": 1, "at": "q = (1/9, 0, 1/9)", "equivalent_wavevectors": 8, "frequency_cm-1": 15, "speed_km_per_s": 2.1, "lifetime_ps": 46, "percent_of_heat": 2.0}, {"branch": 2, "at": "q = (1/9, 1/9, 1/9)", "equivalent_wavevectors": 8, "frequency_cm-1": 20, "speed_km_per_s": 2.2, "lifetime_ps": 42, "percent_of_heat": 1.8}, {"branch": 2, "at": "q = (1/9, 1/9, 0)", "equivalent_wavevectors": 4, "frequency_cm-1": 14, "speed_km_per_s": 2.1, "lifetime_ps": 82, "percent_of_heat": 1.6}], "heat_capacity_weighted_anharmonic_linewidth_percent_of_frequency": 2.3, "cubic_forces_at_classical_thermal_displacements_percent_of_harmonic": 18, "four_phonon_percent_of_heat_carrying_phonons_scattering": 13, "tunnelling_percent_of_conductivity": 6}, "structure": {"origin_choice": 2, "cell": {"a": 8.08, "c": 6.703}, "sites": [["Ca", "2a", 0.25, 0.25, 0], ["Al", "2c", 0.75, 0.25, 0], ["Al", "2d", 0.75, 0.25, 0.5], ["Te", "8m", 0.0725, 0.9275, 0.2474]], "relaxed_in": "r²SCAN+rVV10", "starting_structure": "a calculated one, made by putting other elements into a structure from the Materials Project or the Crystallography Open Database and relaxing it with the learned potential PET-OMat"}, "ground_state": {"method": "r²SCAN+rVV10", "program": "dft", "energy_above_hull_meV_per_atom": 7, "magnetic_order": "none"}, "notes_on_the_results": {"notes": ["The conductivity would be 20% higher without four-phonon scattering, and 1% lower in the relaxation-time approximation.", "Our own correction for the longest sound waves, which phono3py's mesh samples poorly, gives 11% of the conductivity.", "The grains' walls are taken to scatter every phonon. The conductivity in grains includes 0.11 W/(m K) of tunnelling, which was calculated again with the walls' scattering added to the modes' widths. The values by axis within one grain include tunnelling.", "Tunnelling isn't calculated again for the mean values without four-phonon scattering and with one isotope of each element, but is held at 0.11 W/(m K).", "By the fitted force constants, the lowest optical mode at Γ is 47 cm⁻¹, moving the atoms mostly perpendicular to c, with 100% of its kinetic energy on Te; and the lowest mode of the waves that double the cell, at M, is 36 cm⁻¹, moving the atoms mostly perpendicular to c, with 90% of its kinetic energy on Te. Under 40 cm⁻¹ the fit can be off by tens of cm⁻¹, and can hide a weak instability. A mode can be low because its atoms are heavy, so these shares needn't show which atom is held most loosely.", "A separate calculation of its harmonic spectrum, by frozen waves, found no imaginary mode at its own wavevectors."]}, "run_times": {"this_property": ["Drawing of randomly displaced supercells: 1 s on 4 vCPUs (AMD EPYC).", "r²SCAN+rVV10 single point, 76 runs: from 8 s (42 atoms, 4 k-points) to 33 s (70 atoms, 2×2×2 k-mesh) on 16 vCPUs (AMD EPYC), summing to 20 min.", "r²SCAN DFPT permittivity and Born charges with their ground state (14 atoms, 36 k-points, further k-points of its own for the field's response): 37 s on 16 vCPUs (AMD EPYC).", "phono3py and FourPhonon, phonon Boltzmann transport with three-phonon scattering and randomly sampled four-phonon processes, after a fit of force constants to given forces (14 atoms, 729 three-phonon q-points): 4.2 min on 16 vCPUs (AMD EPYC).", "Together these used 6.7 vCPU-hours."]}}